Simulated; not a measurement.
{"formula": "ScHfIrAu", "space_group": "P4mm", "property": "Bader charges", "method": {"name": "r²SCAN, with Bader's analysis of the density", "program": "our DFT code", "known_error": "In our tests on over 100 crystals, our DFT code's and VASP's mean charges of an element differed by 0.01 e in the median, and by about 0.3 e at most, in perchlorates, where our DFT code's match a calculation with all the electrons."}, "notes": ["A Bader charge is not an oxidation state: in a salt it's usually smaller, and in an alloy it also counts how the atoms share the space.", "Our own script averages the atoms' charges, and gives any maximum of the density on a bond between two like atoms of a non-metal or metalloid to those atoms.", "Electrons between the atoms, as in an electride, count as an atom's unless the density has a maximum there.", "The values leave out spin–orbit coupling."], "structure": {"cell": {"a": 3.188, "c": 7.177}, "sites": [["Sc", "1a", 0, 0, 0], ["Hf", "1a", 0, 0, 0.4714], ["Ir", "1b", 0.5, 0.5, 0.2434], ["Au", "1b", 0.5, 0.5, 0.737]], "relaxed_in": "r²SCAN", "starting_structure": "a calculated one from the Alexandria database"}, "values": {"mean_charges_e": {"Sc": 1.63, "Hf": 1.73, "Ir": -1.89, "Au": -1.47}, "mean_basin_volumes_Å3": {"Sc": 10.5, "Hf": 13.0, "Ir": 24.5, "Au": 24.9}}, "ground_state": {"method": "r²SCAN", "program": "our DFT code", "energy_above_hull_meV_per_atom": 117, "magnetic_order": "none"}, "run_times": {"this_property": ["Our DFT code, r²SCAN single point with Bader charges (4 atoms, 2,890 k-points): 46 s on 4 vCPUs (Intel Xeon)."]}}